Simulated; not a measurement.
{"formula": "CsPdAlF6", "space_group": "Pnma", "property": "lattice thermal conductivity", "of": {"temperature_K": 300}, "method": {"name": "the phonons' Boltzmann equation with three-phonon, four-phonon and isotope scattering but none by spins, and wave-like tunnelling between branches, on forces from r²SCAN", "program": "The DFT code, phono3py 4.13 and FourPhonon 1.3, with our own scripts for the force constants", "known_error": "In our test of r²SCAN near 300 K on 7 crystals with such strongly damped phonons, it was typically a factor of 1.4 from the measured value, and mostly too low. None of those was a metal or a magnet, or held hydrogen."}, "notes": ["The crystal is taken as perfectly ordered, and any mixing of its elements on one kind of site, as in a solid solution, would usually lower the conductivity, and greatly if their masses differ widely.", "The conductivity is a mean over directions, for the perfect lattice as it is at 0 K, whether or not that survives to this temperature.", "The force constants were fitted to the forces in 40 randomly displaced supercells, with Born charges found by perturbation theory with PBEsol+U, on the crystal as relaxed in that, with a U of 3.5 eV on Pd.", "The forces are those of the antiferromagnetic state that was calculated, at 0 K. Heat that the spins carry is left out, and so is their scattering of phonons. That scattering would lower the lattice's part, above all where the spins are disordered. In our test at 300 K, MnF₂, MnO and MnTe, and NiO and Fe₂O₃ with a U, came out at 0.7 to 1.4 times their measured conductivities, but Cr₂O₃ at 3.4 times.", "The strongest bonds set the cubic forces' share, which says little of a loosely held atom.", "The carriers' medians are weighted by the heat that each mode carries, and that of the free path needn't be the product of the other two. These medians follow whichever modes still carry the heat, so more scattering can raise them.", "The carriers' speed along a direction is only its part that way, and the figures that name no direction are of the mean.", "Branches are counted from the lowest at each wavevector.", "The phonons' mesh has 125 wavevectors, and a listed mode's share of the heat is that of all its equivalent wavevectors together. The modes nearest Γ also stand for the longer waves that the mesh misses, so their shares, and those of the lowest frequencies, depend on the mesh. The four-phonon rates are sampled at random, so the lifetime and share of a mode that is scattered mostly that way can be far off.", "Tunnelling between branches is in the conductivity, and is left out of the shares of the heat and of the medians.", "An element's sites are numbered in the order in which the structure lists them.", "The heat capacity and the diffusivity too are the vibrations' alone.", "Wavevectors q are in the reciprocal axes of the conventional cell.", "The remaining notes are on the crystal's structure and ground state.", "r²SCAN can choose the wrong magnetic order, or give one to a crystal that really has none."], "caution": "Some of these results are doubtful; see the notes after them.", "structure": {"cell": {"a": 7.562, "b": 7.18, "c": 10.208}, "sites": [["Cs", "4c", 0.0009, 0.25, 0.3578], ["Pd", "4c", 0.2491, 0.25, 0.7496], ["Al", "4a", 0, 0, 0], ["F", "4c", 0.0008, 0.25, 0.0222], ["F", "4c", 0.4989, 0.25, 0.8482], ["F", "8d", 0.1676, 0.0172, 0.8754], ["F", "8d", 0.1696, 0.518, 0.1231]], "relaxed_in": "r²SCAN", "starting_structure": "a calculated one from the Materials Project"}, "values": {"conductivity_W_per_m_K": 1.2, "conductivity_by_axis_W_per_m_K": {"a": 0.93, "b": 1.8, "c": 0.85}, "isotopically_pure_conductivity_W_per_m_K": 1.2, "conductivity_in_100_nm_grains_W_per_m_K": 1.1, "conductivity_by_axis_within_one_100_nm_grain_W_per_m_K": {"a": 0.89, "b": 1.7, "c": 0.77}, "frequency_below_which_heat_is_carried_in_100_nm_grains_cm-1": {"50%": 155, "90%": 540}, "percent_of_heat_by_the_lowest_three_branches_in_100_nm_grains": 19, "lattice_thermal_diffusivity_mm2_per_s": 0.53, "isochoric_heat_capacity_MJ_per_m3_K": 2.24, "heat_carriers": {"median_free_path_nm": 1.4, "median_speed_km_per_s": 1.8, "median_lifetime_ps": 0.76, "percent_of_heat_capacity_that_carries_half_the_heat": 7.4}, "heat_carriers_along_the_best_direction": {"median_speed_km_per_s": 1.8, "median_lifetime_ps": 0.6, "percent_of_heat_capacity_that_carries_half_the_heat": 4.0}, "heat_carriers_along_the_worst_direction": {"median_speed_km_per_s": 1.4, "median_lifetime_ps": 1.7, "percent_of_heat_capacity_that_carries_half_the_heat": 1.2}, "frequency_below_which_heat_is_carried_cm-1": {"50%": 140, "90%": 536}, "percent_of_heat_by_frequency_cm-1": {"0 to 100": 41, "100 to 200": 16, "200 to 300": 12, "300 to 400": 9, "400 to 500": 9, "500 to 600": 9, "over 600": 3}, "percent_of_heat_by_branch": {"1": 9, "2": 5, "3": 9, "4": 2, "5": 3, "6": 1, "7 to 108": 71}, "modes_that_carry_the_most_heat": [{"branch": 1, "at": "q = (0, 0, 1/5)", "equivalent_wavevectors": 2, "frequency_cm-1": 14, "speed_km_per_s": 2.0, "lifetime_ps": 49, "percent_of_heat": 3.7}, {"branch": 1, "at": "q = (1/5, 0, 0)", "equivalent_wavevectors": 2, "frequency_cm-1": 18, "speed_km_per_s": 1.9, "lifetime_ps": 22, "percent_of_heat": 2.4}, {"branch": 4, "at": "q = (0, 0, 1/5)", "equivalent_wavevectors": 2, "frequency_cm-1": 27, "speed_km_per_s": 3.8, "lifetime_ps": 7.2, "percent_of_heat": 2.0}, {"branch": 3, "at": "q = (0, 1/5, 1/5)", "equivalent_wavevectors": 4, "frequency_cm-1": 29, "speed_km_per_s": 2.1, "lifetime_ps": 8.7, "percent_of_heat": 1.9}, {"branch": 3, "at": "q = (0, 1/5, 0)", "equivalent_wavevectors": 2, "frequency_cm-1": 27, "speed_km_per_s": 2.5, "lifetime_ps": 8.8, "percent_of_heat": 1.7}, {"branch": 3, "at": "q = (0, 0, 1/5)", "equivalent_wavevectors": 2, "frequency_cm-1": 20, "speed_km_per_s": 2.7, "lifetime_ps": 12, "percent_of_heat": 1.7}, {"branch": 2, "at": "q = (0, 1/5, 0)", "equivalent_wavevectors": 2, "frequency_cm-1": 22, "speed_km_per_s": 2.1, "lifetime_ps": 10, "percent_of_heat": 1.4}, {"branch": 5, "at": "q = (0, 1/5, 0)", "equivalent_wavevectors": 2, "frequency_cm-1": 42, "speed_km_per_s": 2.7, "lifetime_ps": 5.2, "percent_of_heat": 1.2}], "heat_capacity_weighted_anharmonic_linewidth_percent_of_frequency": 5.2, "that_linewidth_without_four_phonon_scattering_percent": 3.3, "cubic_forces_at_classical_thermal_displacements_percent_of_harmonic": 19, "four_phonon_percent_of_heat_carrying_phonons_scattering": 22, "tunnelling_percent_of_conductivity": 32}, "ground_state": {"method": "r²SCAN", "program": "dft", "energy_above_hull_meV_per_atom": 0, "magnetic_order": "antiferromagnetic"}, "notes_on_the_results": {"notes": ["The conductivity would be 26% higher without four-phonon scattering, and 1% lower in the relaxation-time approximation.", "Our own correction for the longest sound waves, which phono3py's mesh samples poorly, gives 5% of the conductivity.", "The grains' walls are taken to scatter every phonon. The conductivity in grains includes 0.38 W/(m K) of tunnelling, which was calculated again with the walls' scattering added to the modes' widths. The values by axis within one grain include tunnelling.", "Tunnelling isn't calculated again for the mean values without four-phonon scattering and with one isotope of each element, but is held at 0.38 W/(m K).", "By the fitted force constants, the lowest optical mode at Γ is 9 cm⁻¹, with 46% of its kinetic energy on F (19% on F4 and 19% on F3), 29% on Cs and 25% on Pd; and the lowest mode of the waves that double the cell, at q = (0, 0, 1/2), is 24 cm⁻¹, moving the atoms mostly along a, with 45% of its kinetic energy on Cs, 32% on F (12% on F4 and 12% on F3) and 22% on Pd. Under 40 cm⁻¹ the fit can be off by tens of cm⁻¹, and can hide a weak instability. A mode can be low because its atoms are heavy, so these shares needn't show which atom is held most loosely.", "At 300 K its phonons are strongly damped. Heat then also shifts their frequencies, which is left out, and can change the value by a third or more.", "In its harmonic spectrum, by frozen waves, a mode at Γ or on the zone's boundary is too soft, beside the calculation's noise, to be sure of its frequency or that it's real.", "The remaining notes are on the crystal's structure and ground state.", "The crystal's structure is within 0.1 Å of space group Imma.", "Without a U, the gap in r²SCAN of a compound with moments on an open d shell can be several times too narrow."]}, "run_times": {"this_property": ["Drawing of randomly displaced supercells: 3 s on 4 vCPUs (AMD EPYC).", "r²SCAN single point, 44 runs (spin-polarised): from 28 s (108 atoms, 4 k-points) to 3.3 min (180 atoms, 9 k-points) on 16 vCPUs (AMD EPYC), summing to 56 min.", "PBEsol+U single point, 2 runs (spin-polarised): 11 s (18 atoms, 144 k-points) and 13 s (36 atoms, 24 k-points) on 16 vCPUs (AMD EPYC).", "PBEsol+U relaxation, 2 runs (36 atoms, spin-polarised): 32 s (72 k-points, 2 steps) and 47 s (24 k-points, 10 steps) on 16 vCPUs (AMD EPYC).", "PBEsol+U single point with band energies, 2 runs (18 atoms, 144 k-points, spin-polarised): 17 s (bands at 78 k-points) and 20 s (bands at 52 k-points) on 16 vCPUs (AMD EPYC).", "PBEsol+U DFPT permittivity and Born charges with their ground state (18 atoms, 72 k-points, further k-points of its own for the field's response, spin-polarised): 36 s on 16 vCPUs (AMD EPYC).", "phono3py and FourPhonon, phonon Boltzmann transport with three-phonon scattering and randomly sampled four-phonon processes, after a fit of force constants to given forces (36 atoms, 125 three-phonon q-points): 11 min on 16 vCPUs (AMD EPYC).", "Together these used 19 vCPU-hours."]}}